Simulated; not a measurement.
{"formula": "CrSnSe2", "space_group": "R-3m", "property": "altermagnetism and spin splitting", "method": {"name": "r²SCAN", "program": "dft", "known_error": "Its classing of a given order agreed with a second analysis for all 137 antiferromagnets in our tests, so it is as sure as the calculated order and structure."}, "notes": ["These values belong to the calculated collinear order, which may well not be the real one, and another order would have others.", "The values leave out spin–orbit coupling.", "The remaining notes are on the crystal's structure and ground state.", "Without a U, r²SCAN can turn an insulating sulfide or selenide with moments into a metal, as r²SCAN did GaV₄S₈ in our tests, though most such metals had no gap in HSE06 either.", "r²SCAN can give a metal moments that are too large, or that the real one lacks, and can choose the wrong order."], "caution": "The crystal's structure or ground state is in some doubt; see the notes after the results.", "structure": {"cell": {"a": 3.562, "c": 26}, "sites": [["Cr", "3a", 0, 0, 0], ["Sn", "3b", 0, 0, 0.5], ["Se", "6c", 0, 0, 0.388]], "relaxed_in": "r²SCAN", "starting_structure": "a calculated one from the Alexandria database"}, "values": {"is_altermagnet": false, "largest_spin_moment_within_a_sphere_μB": 2.78}, "ground_state": {"method": "r²SCAN", "program": "dft", "energy_above_hull_meV_per_atom": 81, "magnetic_order": "antiferromagnetic", "kind_of_order_is_decided_in_this_method": false}, "notes_on_the_results": {"notes": ["In the calculated order, spins are opposed in 1/3 of the Cr–Cr pairs at 3.56 Å. The real crystal's pattern can be another.", "It isn't an altermagnet, since a translation takes one spin's atoms to the other's, which makes the two spins' bands the same at every k-point. None of the orders that were searched is one.", "The remaining notes are on the crystal's structure and ground state.", "The magnetic order is undecided, since the lowest states are too close to rank with confidence.", "In its magnetic order, a distortion strains the crystal by up to 1.3% and shifts atoms by up to 0.04 Å, which is averaged out in the structure that is given."]}}